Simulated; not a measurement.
{"formula": "V2SeS3", "space_group": "Pm", "property": "band gap", "method": {"name": "HSE06, without phonons or spin–orbit coupling", "program": "dft", "known_error": "In our tests HSE06 left no gap in two magnets that are measured to have one of about 1 eV or more."}, "notes": ["The calculation keeps the crystal's symmetry, so it could miss a gap that needs orbitals or charges to order, or atoms to pair.", "The remaining notes are on the crystal's structure and ground state.", "Without a U, r²SCAN+rVV10 can turn an insulating sulfide or selenide with moments into a metal, as r²SCAN did GaV₄S₈ in our tests, though most such metals had no gap in HSE06 either.", "r²SCAN+rVV10 can give a metal moments that are too large, or that the real one lacks, and can choose the wrong order."], "caution": "Some of these results are doubtful; see the notes after them.", "values": {"band_gap_eV": 0.0}, "structure": {"cell": {"a": 5.782, "b": 3.266, "c": 5.821, "beta": 89.82}, "sites": [["V", "1a", 0, 0, 0], ["V", "1b", 0.459, 0.5, -0.0043], ["Se", "1a", 0.6515, 0, 0.7318], ["S", "1a", 0.315, 0, 0.2455], ["S", "1b", 0.1487, 0.5, 0.7452], ["S", "1b", 0.8107, 0.5, 0.2216]], "relaxed_in": "r²SCAN+rVV10", "starting_structure": "a calculated one from the Open Quantum Materials Database"}, "ground_state": {"method": "r²SCAN+rVV10", "program": "dft", "energy_above_hull_meV_per_atom": 52, "band_gap_eV": 0.0, "magnetic_order": "ferromagnetic", "kind_of_order_is_decided_in_this_method": false}, "notes_on_the_results": {"notes": ["Neither spin has a gap at the Fermi level in HSE06.", "HSE06's state is the lower of two that were found with the d or f orbitals filled differently, by 13 meV per atom.", "The remaining notes are on the crystal's structure and ground state.", "The magnetic order is undecided, since the lowest states are too close to rank with confidence."]}, "run_times": {"this_property": ["HSE06 single point with band energies, 2 runs (6 atoms, 128 k-points, bands at 5 k-points, spin-polarised): 55 to 56 s each on 16 vCPUs (AMD EPYC).", "PBEsol+U single point, 6 runs (6 atoms, 45 k-points, spin-polarised): 5 to 11 s each on 4 vCPUs (AMD EPYC), summing to 47 s.", "PBEsol+U search for the lowest filling of the orbitals (6 atoms, 45 k-points, spin-polarised, light settings): 24 s on 4 vCPUs (AMD EPYC).", "Together these used 34 vCPU-minutes."]}}